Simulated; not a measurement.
{"material": "amorphous SiO₂/largely crystalline HfO₂ with an oxide layer of 50% Cs and 50% Nb", "family": "dipole layers between amorphous silica and largely crystalline hafnia", "design": {"dopant": "Cs", "codopant": "Nb", "share": 50}, "added_cations_1e14_per_cm2": {"Cs": 3.63, "Nb": 3.63}, "method": "Learned potentials made this structure. NEP89 quenched the two films, and PET-MAD relaxed them, and then, with every mass set to 25 u, melted the middle of the stack at 5000 K, held it at 3200 K for 4.5 ps, cooled it to 1400 K in 9 ps and then to 100 K, and relaxed it. r²SCAN at 500 eV (PAW, Γ point, dipole correction) then relaxed it for up to 12 steps, towards 0.12 eV/Å. Atoms tagged 0 stayed where the potentials put them, and those tagged 2 moved as one body. The undoped stacks' and crystalline oxides' values were calculated beforehand in the DFT code, with the same PAW files. A threshold shift is the vacuum step of a blank, which is the same stack with a layer of HfO₂, less this stack's.", "check_against_measurements": "This method missed its check: for six elements, differences between mean shifts were 0.32 V off, where 0.25 was allowed and predicting no change gives 0.44. That supports a large change's direction, and not its size. The other quantities are unchecked. No measured shift was compared for Cs. No measured shift was compared for Nb.", "limits": "There is no silicon channel, gate metal or fixed charge, and the layer was put at the interface by hand. The potentials have no explicit long-range electrostatics. PET-MAD's energies favour large dipoles more than r²SCAN's do, so it probably exaggerates differences between layers. The slab's free faces can set its gap. The melt's height is fixed by an assumed volume for each oxide, which the added thickness mostly repeats.", "note": "This is one small glass. Its step scatters from glass to glass by 0.6 to 1.2 V, depending on the layer, so only the mean of many is a prediction. A state's shares are as the DFT code divides it among the atoms, and another division would give other shares.", "zero_of_the_shifts": "The blank only adds HfO₂ to HfO₂, which should shift nothing, yet its vacuum step lies 0.26 ± 0.05 V from that of the stack with no layer, for an unknown cause. So the zero of these shifts is unsure by about that much, and those from the blank were mostly more negative than the measured ones.", "threshold_shift_of_all_cells_V": {"mean": -1.12, "standard_error": 0.103, "cells": 126, "mean_from_the_stack_with_no_layer": -0.86}, "r2SCAN": {"vacuum_step_hafnia_less_silica_eV": 0.454, "slab_gap_eV": 2.092, "highest_filled_state_shares": {"O": 0.95, "Si": 0.0, "Hf": 0.05, "Cs": 0.0, "Nb": 0.0}, "lowest_empty_state_shares": {"O": 0.29, "Si": 0.02, "Hf": 0.0, "Cs": 0.0, "Nb": 0.69}, "threshold_shift_V": -2.316, "largest_force_left_eV_per_angstrom": 0.979, "dopants": {"Cs": {"effective_coordination_number": 6.52, "oxygen_bond_angstrom": 3.179, "share_of_its_oxygens_on_Si": 0.4, "share_of_its_oxygens_on_Hf": 0.48}, "Nb": {"effective_coordination_number": 4.42, "oxygen_bond_angstrom": 1.906, "share_of_its_oxygens_on_Si": 0.35, "share_of_its_oxygens_on_Hf": 0.35}}, "Si_O_Si_bridges": 45, "oxygens_on_one_Si": 6, "O_O_bonds": 0}, "structure_from_the_learned_potentials": {"cell_angstrom": [10.5, 10.5, 30.0], "elements": "O O O O Si O Si O O O O O Si O O Si Si Si O Si Si O O O Si O Si O O Si O O O Si O O O O O Si Si O O Si O O O O O Si Si O O O O O O Si Si O Si O O O Si Si O O Si O O Si O Hf Hf O O O O O O O O O O O O Hf O O Hf Hf O O O Hf Hf O O Hf O Hf Hf O Hf Hf Hf Hf O O Hf O Hf O O O O O O O O O O Hf O O O O Hf Hf Hf Hf O O O O Hf O Hf O O Hf O O Cs Nb Nb O Cs O O O O O O O Nb Cs O Nb O O O Cs", "tags": "01001111001000010100011011110001001000001110110010001011111100011010110121211222221112211222122211121112112111222212111121112122211212222221211111111111111111111111", "positions_angstrom": [[7.958, 3.794, 7.583], [6.07, 8.382, 9.936], [5.118, 6.359, 5.282], [9.864, 5.05, 6.032], [2.944, 9.576, 9.505], [0.721, 3.063, 9.671], [3.947, 4.915, 10.456], [5.396, 10.122, 11.9], [9.252, 0.925, 7.734], [0.346, 1.408, 5.601], [5.141, 5.813, 9.782], [6.62, 9.999, 7.596], [1.799, 3.466, 8.545], [5.679, 4.941, 7.371], [5.818, 0.955, 5.424], [0.047, 8.086, 12.055], [1.825, 1.175, 6.278], [4.262, 9.783, 13.017], [1.164, 7.209, 6.489], [4.845, 2.131, 5.974], [5.746, 4.946, 5.739], [6.606, 3.472, 9.69], [9.024, 2.878, 10.863], [1.703, 10.051, 6.284], [10.357, 2.031, 10.542], [4.64, 10.151, 14.533], [6.312, 6.828, 10.303], [7.44, 4.164, 12.27], [5.318, 7.782, 7.612], [0.31, 5.913, 7.063], [3.46, 8.271, 5.938], [4.546, 4.13, 11.78], [8.858, 8.914, 8.763], [5.643, 9.071, 8.546], [3.058, 8.47, 10.66], [2.117, 8.838, 8.363], [7.311, 4.863, 5.274], [4.976, 3.59, 5.222], [1.847, 2.175, 7.566], [2.095, 8.552, 6.764], [9.14, 7.402, 9.309], [0.604, 9.586, 11.868], [7.342, 0.3, 9.827], [9.296, 1.217, 6.104], [10.096, 7.451, 10.621], [3.16, 3.978, 9.378], [4.357, 10.012, 8.863], [9.771, 6.56, 8.089], [7.798, 6.546, 9.731], [6.4, 3.652, 8.055], [5.002, 7.804, 6.012], [8.697, 2.614, 5.528], [7.233, 0.376, 14.212], [8.28, 0.032, 5.555], [9.933, 0.579, 10.012], [1.995, 2.497, 19.01], [3.028, 5.977, 11.272], [8.759, 0.025, 9.024], [6.887, 0.174, 11.438], [1.39, 7.28, 12.54], [6.719, 10.214, 5.959], [3.318, 1.574, 5.701], [5.481, 2.404, 7.484], [0.795, 1.709, 11.866], [1.629, 0.303, 11.711], [8.514, 4.124, 6.086], [2.238, 0.353, 10.187], [6.064, 8.851, 5.334], [7.424, 3.041, 11.049], [6.206, 6.665, 11.935], [1.253, 4.799, 7.796], [2.86, 7.462, 11.887], [6.283, 2.42, 22.954], [0.778, 7.532, 19.418], [7.748, 2.418, 24.347], [4.69, 9.269, 19.184], [7.139, 9.306, 18.61], [1.03, 5.92, 22.957], [1.03, 9.425, 22.954], [1.033, 2.423, 22.964], [9.006, 9.433, 22.756], [3.794, 7.674, 24.713], [10.019, 8.246, 18.0], [9.906, 2.832, 19.003], [3.846, 8.152, 13.002], [6.6, 4.166, 24.776], [3.757, 9.434, 22.758], [0.878, 0.825, 19.438], [4.977, 2.563, 19.083], [3.792, 4.172, 24.724], [5.17, 7.668, 23.247], [7.752, 5.917, 24.346], [8.29, 8.801, 15.674], [1.355, 7.673, 24.766], [9.008, 2.421, 22.765], [5.164, 0.67, 23.246], [6.152, 4.34, 19.307], [10.081, 0.144, 14.361], [10.185, 4.15, 21.153], [10.414, 0.673, 23.249], [4.969, 0.697, 20.952], [6.22, 7.698, 19.631], [3.364, 9.421, 20.673], [6.605, 7.668, 24.772], [3.52, 5.96, 20.636], [5.822, 0.573, 19.015], [7.752, 9.422, 24.343], [3.599, 2.477, 20.604], [10.18, 0.934, 20.995], [1.69, 9.477, 19.186], [2.502, 5.92, 24.343], [6.28, 9.42, 22.957], [2.501, 2.422, 24.351], [9.04, 4.172, 24.72], [2.417, 4.195, 20.902], [1.348, 0.67, 24.775], [2.376, 7.658, 20.826], [4.872, 5.994, 19.093], [10.036, 0.609, 17.802], [7.335, 6.096, 18.977], [9.039, 0.67, 24.721], [10.222, 7.461, 21.057], [4.933, 4.219, 21.07], [8.72, 6.029, 20.632], [6.597, 0.67, 24.772], [2.079, 5.919, 19.012], [3.79, 0.673, 24.72], [1.352, 4.174, 24.778], [10.417, 7.673, 23.244], [8.792, 2.479, 20.722], [8.736, 9.583, 17.448], [10.416, 4.17, 23.252], [7.587, 1.447, 19.541], [9.007, 5.923, 22.76], [9.044, 7.674, 24.713], [3.76, 5.918, 22.76], [2.501, 9.425, 24.341], [3.757, 2.425, 22.765], [5.164, 4.167, 23.251], [7.617, 4.167, 20.68], [6.281, 5.916, 22.961], [0.923, 4.262, 19.539], [4.847, 7.636, 21.154], [5.039, 0.584, 17.138], [1.911, 1.419, 15.665], [8.734, 2.362, 17.422], [5.87, 5.044, 12.865], [7.621, 0.923, 16.734], [0.017, 4.527, 13.115], [7.359, 3.594, 17.764], [2.874, 0.148, 12.734], [5.451, 2.534, 14.909], [5.679, 5.518, 14.524], [9.483, 7.915, 13.228], [2.445, 0.764, 20.828], [7.525, 7.581, 21.018], [5.904, 0.942, 15.464], [3.875, 7.865, 16.545], [6.765, 1.77, 11.762], [8.69, 9.653, 13.993], [9.66, 3.118, 16.111], [8.069, 9.802, 12.064], [10.074, 5.758, 19.083], [8.538, 5.93, 16.305]]}, "structure_after_r2SCAN": {"cell_angstrom": [10.5, 10.5, 30.0], "elements": "O O O O Si O Si O O O O O Si O O Si Si Si O Si Si O O O Si O Si O O Si O O O Si O O O O O Si Si O O Si O O O O O Si Si O O O O O O Si Si O Si O O O Si Si O O Si O O Si O Hf Hf O O O O O O O O O O O O Hf O O Hf Hf O O O Hf Hf O O Hf O Hf Hf O Hf Hf Hf Hf O O Hf O Hf O O O O O O O O O O Hf O O O O Hf Hf Hf Hf O O O O Hf O Hf O O Hf O O Cs Nb Nb O Cs O O O O O O O Nb Cs O Nb O O O Cs", "tags": "01001111001000010100011011110001001000001110110010001011111100011010110121211222221112211222122211121112112111222212111121112122211212222221211111111111111111111111", "positions_angstrom": [[7.958, 3.794, 7.583], [6.06, 8.356, 9.936], [5.118, 6.359, 5.282], [9.864, 5.05, 6.032], [2.94, 9.592, 9.501], [0.671, 3.069, 9.615], [3.925, 4.966, 10.469], [5.344, 10.18, 11.761], [9.252, 0.925, 7.734], [0.346, 1.408, 5.601], [5.068, 5.858, 9.719], [6.62, 9.999, 7.596], [1.799, 3.466, 8.545], [5.679, 4.941, 7.371], [5.818, 0.955, 5.424], [0.042, 8.158, 12.068], [1.825, 1.175, 6.278], [4.259, 9.935, 12.939], [1.164, 7.209, 6.489], [4.845, 2.131, 5.974], [5.746, 4.946, 5.739], [6.592, 3.563, 9.674], [8.974, 2.902, 10.8], [1.703, 10.051, 6.284], [10.306, 2.063, 10.506], [4.742, 10.48, 14.375], [6.275, 6.783, 10.353], [7.456, 4.195, 12.29], [5.318, 7.782, 7.612], [0.31, 5.913, 7.063], [3.46, 8.271, 5.938], [4.509, 4.117, 11.731], [8.858, 8.914, 8.763], [5.643, 9.071, 8.546], [3.042, 8.512, 10.67], [2.117, 8.838, 8.363], [7.311, 4.863, 5.274], [4.976, 3.59, 5.222], [1.847, 2.175, 7.566], [2.095, 8.552, 6.764], [9.12, 7.394, 9.325], [0.593, 9.656, 11.855], [7.316, 0.324, 9.756], [9.296, 1.217, 6.104], [10.076, 7.487, 10.648], [3.119, 4.008, 9.397], [4.357, 10.012, 8.863], [9.771, 6.56, 8.089], [7.782, 6.548, 9.749], [6.4, 3.652, 8.055], [5.002, 7.804, 6.012], [8.697, 2.614, 5.528], [7.308, 0.776, 13.965], [8.28, 0.032, 5.555], [9.908, 0.59, 10.01], [1.875, 3.141, 18.736], [3.024, 6.04, 11.314], [8.75, 0.022, 9.017], [6.834, 0.25, 11.348], [1.391, 7.372, 12.57], [6.719, 10.214, 5.959], [3.318, 1.574, 5.701], [5.481, 2.404, 7.484], [0.764, 1.764, 11.819], [1.609, 0.375, 11.66], [8.514, 4.124, 6.086], [2.218, 0.386, 10.136], [6.064, 8.851, 5.334], [7.392, 3.136, 11.044], [6.122, 6.452, 11.928], [1.253, 4.799, 7.796], [2.873, 7.529, 11.919], [6.15, 3.089, 22.66], [0.678, 8.177, 19.133], [7.615, 3.087, 24.053], [4.567, 9.974, 18.84], [7.06, 9.996, 18.391], [0.897, 6.59, 22.664], [0.897, 10.094, 22.66], [0.9, 3.092, 22.67], [8.873, 10.102, 22.463], [3.661, 8.343, 24.419], [9.931, 8.877, 17.671], [9.782, 3.494, 18.72], [3.83, 8.313, 13.016], [6.467, 4.835, 24.482], [3.624, 10.104, 22.464], [0.764, 1.474, 19.204], [4.837, 3.214, 18.776], [3.659, 4.841, 24.43], [5.037, 8.338, 22.954], [7.62, 6.586, 24.052], [7.95, 9.205, 15.532], [1.222, 8.342, 24.472], [8.875, 3.09, 22.471], [5.031, 1.34, 22.952], [6.035, 4.988, 19.014], [10.074, 0.24, 14.427], [10.053, 4.806, 20.855], [10.281, 1.342, 22.955], [4.857, 1.367, 20.645], [6.112, 8.366, 19.336], [3.256, 10.071, 20.373], [6.472, 8.337, 24.478], [3.402, 6.617, 20.348], [5.701, 1.259, 18.729], [7.62, 10.091, 24.049], [3.469, 3.138, 20.321], [10.043, 1.602, 20.72], [1.574, 10.14, 18.897], [2.369, 6.59, 24.049], [6.147, 10.089, 22.664], [2.368, 3.091, 24.058], [8.907, 4.841, 24.426], [2.289, 4.856, 20.622], [1.216, 1.339, 24.482], [2.251, 8.312, 20.529], [4.758, 6.631, 18.805], [9.875, 1.225, 17.607], [7.217, 6.761, 18.659], [8.906, 1.339, 24.428], [10.089, 8.127, 20.743], [4.809, 4.871, 20.76], [8.597, 6.694, 20.344], [6.464, 1.34, 24.478], [1.976, 6.56, 18.711], [3.658, 1.342, 24.426], [1.219, 4.843, 24.484], [10.284, 8.342, 22.951], [8.672, 3.152, 20.449], [8.618, 10.188, 17.194], [10.283, 4.839, 22.958], [7.467, 2.13, 19.226], [8.874, 6.592, 22.467], [8.912, 8.343, 24.42], [3.627, 6.587, 22.466], [2.368, 10.094, 24.048], [3.624, 3.094, 22.472], [5.032, 4.836, 22.958], [7.492, 4.83, 20.37], [6.148, 6.585, 22.667], [0.811, 4.91, 19.261], [4.714, 8.325, 20.834], [5.063, 1.364, 16.731], [1.965, 1.431, 15.708], [8.618, 2.963, 17.175], [5.771, 4.818, 13.044], [7.577, 1.501, 16.37], [-0.118, 4.615, 13.045], [7.228, 4.2, 17.443], [2.858, 0.272, 12.679], [5.585, 3.042, 14.227], [5.449, 5.786, 14.477], [9.469, 8.076, 13.247], [2.329, 1.416, 20.562], [7.39, 8.226, 20.726], [5.956, 1.458, 15.076], [3.959, 7.884, 16.174], [6.669, 1.835, 11.627], [8.652, 9.844, 13.909], [9.576, 3.672, 15.855], [8.015, 9.892, 11.997], [9.966, 6.409, 18.797], [8.624, 6.484, 16.099]]}, "run_times": ["melt and quench of 2 cells with the learned potential PET-MAD, 64 runs (164 atoms): 2,175 to 7,073 s each on 4 vCPUs (AMD EPYC, Intel Xeon).", "r²SCAN relaxation, 127 runs (164 atoms): 113 to 1,420 s each on 16 vCPUs (AMD EPYC, Intel Xeon).", "HSE06 single point, 4 runs (164 atoms): 481 to 994 s each on 16 vCPUs (AMD EPYC, Intel Xeon)."]}